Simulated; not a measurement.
{"formula": "Y2PtAu", "space_group": "Fm-3m", "property": "plasma frequency and Fermi velocity", "method": {"name": "r²SCAN", "program": "The DFT code and BoltzTraP2 26.3.1", "known_error": "In our tests on 28 metals, its plasma frequencies missed the measured ones by 13% in the median and were mostly too high, most of all in the magnets Fe and FeSn, at 1.7 and 2.6 times the measured."}, "notes": ["BoltzTraP2 interpolated the bands from 220 irreducible k-points. The sums over the Fermi surface are at 300 K, without spin–orbit coupling. The plasma frequency is Drude's, unscreened. All electrons are taken to have one mean free path λ, which isn't calculated. Correlations that make electrons heavier are left out."], "caution": "The crystal's structure or ground state is in some doubt; see the notes after the results.", "values": {"plasma_frequency_eV": 5.96, "rms_fermi_velocity_1e5_m_per_s": 6.9, "resistivity_times_mean_free_path_1e-16_ohm_m2": 9.85}, "structure": {"cell": {"a": 7.065}, "sites": [["Y", "8c", 0.25, 0.25, 0.25], ["Pt", "4a", 0, 0, 0], ["Au", "4b", 0.5, 0.5, 0.5]], "relaxed_in": "r²SCAN", "starting_structure": "a calculated one from the Alexandria database"}, "ground_state": {"method": "r²SCAN", "program": "dft", "energy_above_hull_meV_per_atom": 71, "magnetic_order": "none"}, "notes_on_the_results": {"notes": ["On their own k-mesh, these sums have 0.63 states per eV and atom at the Fermi level.", "The remaining notes are on the crystal's structure and ground state.", "The crystal lies 71 meV per atom above another structure of this formula, one from Alexandria in space group P2_1/m."]}, "run_times": {"this_property": ["r²SCAN single point with band energies, 5 runs (4 atoms, 8×8×8 k-mesh): from 8 s (bands at 45 k-points) to 15 s (bands at 320 k-points) on 4 vCPUs (Intel Xeon), summing to 57 s.", "BoltzTraP2, band interpolation and Boltzmann transport, 3 runs (4 atoms, 4 bands): from 7 s (84 irreducible k-points) to 12 s (220 irreducible k-points) on 4 vCPUs (AMD EPYC), summing to 30 s.", "Together these used 5.8 vCPU-minutes."]}}